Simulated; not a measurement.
{"formula": "Mg2CoRhSb2", "space_group": "Ibam", "property": "relaxed structure and formation energy", "method": {"name": "r²SCAN", "program": "dft", "known_error": "On magnetic metals in our tests, it missed measured formation enthalpies by 0.08 eV per atom and volumes by 2% on average. Its competing phases and elements may have used any of our builds. Put on one zero, their energies agreed within 0.13 meV per atom in nine of ten, but about one magnetic run in fifty ended in another state."}, "notes": ["A learned potential took the relaxation's first steps, and DFT finished it. No distortion of lower symmetry was looked for, except any that an order of spins or orbitals brings, so the crystal may be unstable against one.", "The values with spin–orbit coupling rest on a further run, with no atom moved and the spins started along c. All the others leave it out.", "The hull is built from a list of measured and predicted phases of these elements, in the same method. Most of those were relaxed by a learned potential and then loosely by DFT, which in a few left the potential's cell as it was.", "In our tests the cohesive energies of 22 transition metals missed by 0.4 eV per atom on average, and a compound carries its elements' errors in proportion.", "The states at the Fermi level are averaged over about 0.1 eV.", "Our list of phases has no other structure of this formula, so none was compared.", "r²SCAN puts the magnetic metals Cr, Fe and Co too low in energy beside many of their compounds, so one that has been made can seem unstable, most of all where that element is among its competing phases. In our tests, the formation energies of CoSb, Co₂P, Zr₂Co, HfCo₂, FeGe, FeSi and Cr₃Si lay about 0.1 to 0.2 eV per atom above measured ones, but those of Pt's alloys with Cr or Fe (CrPt₃, FePt, FePt₃ and Fe₃Pt) lay about as far below.", "r²SCAN can give a metal moments that are too large, or that the real one lacks, and can choose the wrong order."], "caution": "Some of these results are doubtful; see the notes after them.", "values": {"formation_energy_eV_per_atom": -0.41, "energy_above_hull_meV_per_atom": 55, "cohesive_energy_eV_per_atom": 3.52, "band_gap_eV": 0.0, "states_at_fermi_level_per_eV_per_atom": 0.38, "unenhanced_sommerfeld_coefficient_mJ_per_K2_per_mol_of_atoms": 0.9, "density_g_per_cm3": 6.64, "volume_Å3_per_atom": 18.93, "magnetic_order": "ferromagnetic", "kind_of_order_is_decided_in_this_method": false, "net_moment_μB_per_formula_unit": 1.2, "formation_energy_with_spin_orbit_eV_per_atom": -0.407, "band_gap_with_spin_orbit_eV": 0.0, "states_at_fermi_level_with_spin_orbit_per_eV_per_atom": 0.39, "dimensions_of_bonding": 3, "is_polar": false, "nearest_neighbours_Å": {"Co–Sb": 2.59, "Mg–Rh": 2.72}, "neighbours": {"Mg": "2 Rh at 2.72 Å, 2 Co at 2.77 Å and 5 Sb at 2.91 to 3.13 Å [1 more Sb at 3.29 Å]", "Co": "4 Sb at 2.59 Å, 4 Mg at 2.77 Å, 2 Co at 3.01 Å and 2 Rh at 3.05 Å", "Rh": "4 Mg at 2.72 Å, 4 Sb at 2.72 Å, 2 Rh at 3.01 Å and 2 Co at 3.05 Å [distorted cuboctahedron]", "Sb": "2 Co at 2.59 Å, 2 Rh at 2.72 Å and 5 Mg at 2.91 to 3.13 Å [1 more Mg at 3.29 Å]"}, "lowest_mixture_of_other_formulas": [{"formula": "Mg3Sb2", "space_group": "Ia-3", "share_of_atoms": 0.417, "formation_energy_eV_per_atom": -0.517, "structure_is_from": "the Materials Project"}, {"formula": "Mg2Rh3Sb2", "space_group": "R3m", "share_of_atoms": 0.292, "formation_energy_eV_per_atom": -0.64, "structure_is_by_analogy": true}, {"formula": "Co", "share_of_atoms": 0.167}, {"formula": "RhSb2", "space_group": "P2_1/c", "share_of_atoms": 0.125, "formation_energy_eV_per_atom": -0.505, "structure_is_from": "the Materials Project"}], "energy_above_that_mixture_meV_per_atom": 55}, "structure": {"cell": {"a": 6.098, "b": 12.39, "c": 6.013}, "sites": [["Mg", "8j", 0.2428, 0.3612, 0], ["Co", "4a", 0, 0, 0.25], ["Rh", "4b", 0.5, 0, 0.25], ["Sb", "8j", 0.2307, 0.1264, 0]], "relaxed_in": "r²SCAN", "before_relaxation": {"source": "a calculated one from the Alexandria database", "space_group": "Ibam", "cell": {"a": 6.106, "b": 12.487, "c": 6.05}, "sites": [["Mg", "8j", 0.2425, 0.3606, 0], ["Co", "4a", 0, 0, 0.25], ["Rh", "4b", 0.5, 0, 0.25], ["Sb", "8j", 0.2308, 0.1272, 0]]}}, "notes_on_the_results": {"notes": ["The formation energy is relative to hcp Mg, ferromagnetic fcc Co (lower in r²SCAN than its usual form), fcc Rh and rhombohedral Sb.", "The Mg₃Sb₂ in the mixture lies 21 meV per atom below its usual form, which is in space group P-3m1 (COD 1539534).", "The magnetic order is undecided, since the lowest states are too close to rank with confidence."]}, "run_times": {"relaxation_and_ground_state": ["The learned potential PET-OMat, first guess at the structure, which DFT may not use (12 atoms): 13 s on 4 vCPUs (AMD EPYC).", "r²SCAN single point, 4 runs (12 atoms): from 9 s (48 k-points, spin-polarised) to 78 s (128 k-points, spin-polarised, light settings) on 4 vCPUs, summing to 2.3 min.", "r²SCAN single point, 13 runs (spin-polarised): from 18 s (12 atoms, 256 k-points, light settings) to 2.9 min (48 atoms, 128 k-points) on 16 vCPUs (Intel Xeon), summing to 11 min.", "r²SCAN relaxation, 3 runs (spin-polarised): from 30 s (12 atoms, 200 k-points, 4 steps) to 2.6 min (48 atoms, 48 k-points, 4 steps) on 16 vCPUs (Intel Xeon), summing to 3.8 min.", "r²SCAN single point with band energies (12 atoms, 8×8×8 k-mesh, bands at 185 k-points, spin-polarised): 75 s on 16 vCPUs (Intel Xeon).", "r²SCAN single point with density of states (12 atoms, 75 k-points, 600-point k-mesh for the density of states, spin-polarised): 24 s on 16 vCPUs (Intel Xeon).", "r²SCAN+SOC single point with density of states (12 atoms, 75 k-points, 600-point k-mesh for the density of states): 99 s on 16 vCPUs (Intel Xeon).", "Together these used 4.9 vCPU-hours."]}}